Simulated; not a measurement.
{"material": "amorphous Al₆₅La₂₀Hf₉Zr₆ oxide", "family": "amorphous high-κ oxides", "design": {"base": "Al", "second": "Hf", "second_percent": 9, "third": "Zr", "third_percent": 6, "fourth": "La", "fourth_percent": 20, "nitrogen": 0}, "nominal_atomic_percent": {"Al": 25.24, "Hf": 3.5, "La": 7.77, "O": 61.17, "Zr": 2.33}, "method": "One cell of this glass, which learned potentials quenched from the melt and DFT then relaxed. One cell's values scatter about the glass's. Springs kept the hot anions from pairing. So fast a quench leaves more disorder than a real glass has, and the composition may really crystallise or unmix. VASP then calculated the cells in r²SCAN+rVV10 at one k-point, without spin. A cell counts as relaxed if no force is over 0.15 eV/Å. A learned potential proposes how the ions follow a strain or a field, and directions in which it slides are pinned. That can leave one cell's modulus a fifth too high. The moduli are Voigt's averages, an upper bound. Neighbours are counted within 1.32 times the cation's usual distance to its three nearest anions, and their means are over the cations. The mean bond length averages each kind of bond's median. The formation energy is from the elements' crystals and molecules, whose runs had their own cutoff and k-meshes, with no correction. The electrons' responses are plain r²SCAN's. The spectrum is of independent electrons on a finer mesh, with the empty bands raised by HSE06's shift. Tauc's line is fitted where α is 30,000 to 200,000 per cm, and no gap is given where it ends well below the cells' lowest transitions. The index is at 633 nm, from ε∞ in a finite field, with that spectrum's dispersion.", "check_against_measurements": {"summary": "Against measurements on dense films and bulk glasses of oxides and oxynitrides, this method's mean error, and its root-mean-square error in a change, were: density 1% low and 5% (45 cases); Young's modulus 18% low and 21% (29 cases); index 1% high and 3% (34 cases); dielectric constant κ 3% low and 37% (76 cases); Tauc gap 13% low and 23% (31 cases, and 1 with no value). Over amorphous materials of all sorts, they were 1% high and 2% for 50 bond lengths, and 1% high and 13% for 53 coordination numbers. No formation energy or thermal conductivity was compared.", "properties": {"density": {"bar": "met", "least_change_taken_as_resolved": "12%"}, "Young's modulus": {"bar": "missed, with an error in a change of 21% (23% among films), against a bar of 11% and 64% for predicting no change", "least_change_taken_as_resolved": "26%"}, "refractive index": {"bar": "missed, with an error in a change of 4.1% among films, against a bar of 3.5% and 19% for predicting no change", "least_change_taken_as_resolved": "7%"}, "dielectric constant κ": {"bar": "missed, with an error in a change of 37% (45% among films), against a bar of 15% and 90% for predicting no change", "least_change_taken_as_resolved": "57%"}, "Tauc gap": {"bar": "missed, with an error in a change of 23%, against a bar of 9% and 39% for predicting no change", "least_change_taken_as_resolved": "26%"}, "mean bond length": {"bar": "missed, with an error in a change of 2.7% among films, against a bar of 2% and 22% for predicting no change", "least_change_taken_as_resolved": "4%"}, "mean coordination number": {"bar": "missed, with an error in a change of 13% (15% among films), against a bar of 10% and 69% for predicting no change", "least_change_taken_as_resolved": "17%"}}}, "atoms_in_the_cell": {"Al": 26, "Hf": 4, "La": 8, "O": 63, "Zr": 2}, "density_g_per_cm3": 4.796, "youngs_modulus_gpa": 133.401, "mean_coordination": 5.5, "mean_bond_length_angstrom": 2.071, "formation_energy_ev_per_atom": -3.441, "bulk_modulus_gpa": 106.743, "shear_modulus_gpa": 51.637, "failures": [], "structure_from_the_learned_potential": {"cubic_cell_side_angstrom": 10.917, "positions_angstrom": {"Al": [[3.121, 7.475, 8.22], [5.739, 6.154, 7.225], [7.727, 10.439, 3.226], [10.003, 2.89, 3.171], [5.903, 6.062, 4.117], [6.165, 10.611, 7.932], [9.995, 8.788, 9.998], [10.548, 3.757, 9.5], [6.265, 6.37, 1.143], [0.888, 8.937, 7.472], [8.759, 7.634, 2.766], [3.416, 10.506, 8.938], [1.399, 6.683, 10.358], [1.169, 5.047, 4.16], [0.031, 7.475, 4.582], [0.899, 8.46, 1.726], [4.175, 8.068, 0.256], [3.516, 3.609, 4.008], [8.771, 6.117, 8.921], [6.369, 7.765, 9.169], [1.219, 4.237, 1.436], [3.669, 2.112, 1.213], [6.1, 3.326, 5.885], [3.447, 4.194, 6.721], [3.149, 10.027, 1.989], [5.002, 8.971, 3.428]], "Hf": [[9.222, 0.468, 8.813], [8.437, 1.539, 5.867], [3.204, 6.333, 2.594], [0.825, 5.507, 7.43]], "La": [[7.683, 8.856, 5.991], [0.797, 1.002, 0.481], [6.336, 2.867, 2.625], [0.453, 10.79, 4.295], [8.788, 5.064, 5.667], [4.258, 0.505, 5.526], [6.782, 10.245, 0.332], [6.402, 3.198, 9.532]], "O": [[8.18, 9.168, 2.105], [5.236, 4.482, 7.228], [1.942, 0.581, 9.077], [0.414, 8.755, 5.774], [2.707, 8.235, 1.588], [8.831, 10.816, 4.567], [2.274, 4.205, 5.274], [2.685, 9.252, 7.76], [6.46, 6.709, 5.741], [4.741, 0.651, 8.266], [3.599, 10.068, 3.735], [6.972, 6.655, 2.759], [6.975, 9.358, 8.871], [1.889, 0.87, 5.973], [2.902, 5.906, 7.22], [0.634, 5.296, 9.503], [7.519, 1.261, 9.68], [10.149, 1.036, 6.962], [10.421, 9.566, 8.407], [1.604, 5.929, 1.047], [0.457, 8.177, 0.017], [6.17, 7.701, 10.873], [1.293, 10.163, 2.107], [4.52, 6.413, 1.112], [10.872, 3.685, 7.669], [10.9, 4.388, 2.964], [4.569, 7.351, 3.845], [10.514, 1.914, 9.422], [10.901, 1.509, 2.71], [9.419, 10.361, 10.583], [6.746, 4.434, 4.631], [4.625, 4.94, 3.485], [3.972, 2.228, 2.99], [9.348, 6.478, 1.597], [3.187, 0.477, 0.911], [2.189, 2.915, 0.752], [4.903, 9.274, 1.676], [6.485, 9.55, 4.105], [8.574, 3.291, 2.248], [4.35, 3.007, 5.546], [4.933, 7.421, 8.115], [8.854, 7.511, 9.89], [7.076, 6.262, 8.415], [10.698, 3.691, 0.429], [8.877, 4.494, 9.686], [6.534, 1.722, 5.031], [10.617, 8.349, 3.013], [2.367, 4.426, 2.86], [1.16, 7.383, 8.272], [7.558, 3.136, 6.963], [4.313, 9.508, 10.073], [2.566, 3.218, 7.838], [7.769, 0.197, 7.283], [9.71, 6.182, 7.493], [6.927, 4.833, 0.576], [5.628, 9.79, 6.495], [7.071, 0.727, 2.184], [1.581, 6.78, 3.79], [9.518, 2.885, 4.841], [0.143, 5.783, 5.441], [3.048, 7.202, 9.975], [9.045, 7.309, 4.553], [5.201, 2.546, 0.458]], "Zr": [[1.177, 1.82, 7.628], [8.98, 4.748, 0.946]]}}, "structure_relaxed_by_dft": {"cubic_cell_side_angstrom": 10.877, "positions_angstrom": {"Al": [[3.301, 7.547, 8.146], [5.481, 6.107, 7.309], [7.602, 10.44, 3.266], [10.004, 2.899, 3.192], [5.817, 6.046, 4.174], [6.284, 10.802, 8.085], [9.91, 8.672, 9.942], [10.477, 3.702, 9.455], [6.273, 6.366, 1.182], [0.956, 8.82, 7.385], [8.653, 7.616, 2.79], [3.455, 10.577, 8.892], [1.455, 6.564, 10.287], [1.127, 5.068, 4.116], [10.849, 7.464, 4.557], [0.828, 8.326, 1.681], [4.199, 8.038, 0.194], [3.476, 3.602, 4.026], [8.727, 5.983, 8.866], [6.689, 7.711, 9.206], [1.223, 4.174, 1.416], [3.656, 2.071, 1.227], [6.119, 3.281, 5.938], [3.554, 4.222, 6.717], [3.043, 9.938, 1.942], [4.884, 8.948, 3.42]], "Hf": [[9.227, 0.339, 8.727], [8.484, 1.525, 5.82], [3.182, 6.29, 2.556], [0.917, 5.297, 7.318]], "La": [[7.428, 8.793, 6.07], [0.759, 1.011, 0.474], [6.301, 2.917, 2.632], [0.524, 10.758, 4.266], [8.716, 5.063, 5.738], [4.338, 0.496, 5.443], [6.664, 10.238, 0.364], [6.327, 3.176, 9.473]], "O": [[8.004, 9.139, 2.173], [5.316, 4.266, 7.379], [1.972, 0.71, 8.996], [0.454, 8.762, 5.69], [2.646, 8.164, 1.525], [8.823, 10.841, 4.473], [2.268, 4.354, 5.317], [2.707, 9.292, 7.752], [6.279, 6.663, 5.809], [4.765, 0.841, 8.321], [3.44, 10.011, 3.712], [6.895, 6.648, 2.835], [7.089, 9.385, 8.857], [1.956, 1.038, 5.893], [3.574, 6.021, 7.066], [0.644, 5.241, 9.409], [7.336, 1.069, 9.409], [10.219, 0.946, 6.905], [10.445, 9.393, 8.367], [1.644, 5.842, 1.009], [0.396, 7.979, 10.829], [6.192, 7.709, 0.001], [1.181, 10.052, 2.021], [4.519, 6.387, 1.088], [10.685, 3.613, 7.613], [10.798, 4.449, 2.883], [4.484, 7.329, 3.842], [10.386, 1.86, 9.389], [0.133, 1.591, 2.734], [9.418, 10.263, 10.537], [6.692, 4.421, 4.674], [4.583, 4.917, 3.472], [3.948, 2.215, 3.01], [9.141, 6.507, 1.507], [3.099, 0.465, 0.928], [2.222, 2.909, 0.713], [4.818, 9.232, 1.682], [6.276, 9.664, 4.179], [8.562, 3.192, 2.26], [4.333, 3.035, 5.549], [5.125, 7.566, 8.26], [8.641, 7.489, 9.717], [7.045, 6.088, 8.353], [10.683, 3.633, 0.409], [8.834, 4.432, 9.715], [6.536, 1.722, 5.04], [10.482, 8.248, 2.951], [2.309, 4.369, 2.884], [1.407, 7.198, 7.925], [7.619, 3.071, 6.951], [4.281, 9.563, 10.069], [2.32, 3.601, 7.784], [7.855, 0.13, 7.154], [9.77, 6.096, 7.522], [6.904, 4.787, 0.668], [5.574, 9.932, 6.673], [6.96, 0.755, 2.196], [1.526, 6.785, 3.708], [9.579, 2.929, 4.869], [0.114, 5.774, 5.404], [3.059, 7.176, 9.881], [8.952, 7.303, 4.59], [5.189, 2.475, 0.463]], "Zr": [[1.153, 1.856, 7.536], [8.966, 4.693, 0.996]]}}, "run_times": ["melt and quench on the learned potential PET-MAD-S 1.6 (with VASP's single points, to correct its pressure), 6 runs (103 atoms): 5,715 to 5,945 s each on 4 vCPUs (AMD EPYC).", "r²SCAN+rVV10 relaxation in VASP, 6 runs (103 atoms): 387 to 1,584 s each on 16 vCPUs (AMD EPYC, Intel Xeon).", "r²SCAN response to a field in VASP, 4 runs (103 atoms): 1,110 to 2,257 s each on 16 vCPUs (AMD EPYC, Intel Xeon).", "r²SCAN response to a field in VASP (again, by damped steps, as the Born charges had missed their sum rule) (103 atoms): 2,574 s on 16 vCPUs (AMD EPYC).", "r²SCAN+rVV10 force constants in VASP, 4 runs (103 atoms): 737 to 1,438 s each on 16 vCPUs (AMD EPYC).", "r²SCAN+rVV10 elastic constants in VASP, 6 runs (103 atoms): 1,220 to 1,785 s each on 16 vCPUs (AMD EPYC, Intel Xeon).", "HSE06 levels in VASP, 4 runs (103 atoms): 136 to 233 s each on 16 vCPUs (AMD EPYC, Intel Xeon).", "r²SCAN optical spectrum in VASP, 4 runs (103 atoms): 617 to 1,193 s each on 16 vCPUs (AMD EPYC, Intel Xeon)."]}